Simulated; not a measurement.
{"formula": "AgCuIn2Te2Se2", "space_group": "C2", "property": "surface energy and band edges", "of": {"face": "(1 1 -1)", "terminations": ["Ag, with Te at 0.64 Å beneath it as cut", "Se, with In at 0.78 Å beneath it as cut"]}, "method": {"name": "r²SCAN+rVV10 on a slab, with HSE06 for the band edges that are marked so", "program": "dft", "known_error": "In our tests on ten faces, ionisation energies were on average 0.4 eV off in HSE06 and 0.8 in r²SCAN, and up to 1.1 and 1.7 too low (MgO), and seven faces' affinities 0.3 and 0.4 eV off on average, and up to 0.9 and 1.2; the surface energy is untested."}, "notes": ["The cut breaks 2.4 Ag–Se (2.64 Å), 2.4 Ag–Te (2.77 Å), 2.4 Cu–Se (2.43 Å) and 2.4 In–Te (2.79 Å) bonds per nm², for the two new faces together.", "The slab's two sides differ, so its energy and stress are their means, and any pair of numbers is in the order of the terminations.", "The slab is bare and stoichiometric. A learned potential (PET-OMat) chose its cut and starting positions, from which r²SCAN+rVV10 relaxed it, with its middle held. A reconstruction may have been missed.", "The remaining notes are on the crystal's structure and ground state.", "The ground state's two gaps alone don't show whether spin–orbit coupling has inverted the bands.", "r²SCAN+rVV10 puts Cu's and Ag's filled d levels too high, so such a compound's gap is typically 0.6 to 1.1 eV too narrow, and can close.", "With spin–orbit coupling a gap in r²SCAN+rVV10 is usually too narrow, unless the bands are inverted, so it needn't be nearer the real one than the gap without."], "caution": "Some of these results are doubtful; see the notes after them.", "structure": {"cell": {"a": 8.601, "b": 12.203, "c": 6.131, "beta": 134.63}, "sites": [["Ag", "2a", 0, 0, 0], ["Cu", "2b", 0, 0.2774, 0.5], ["In", "2a", 0, 0.5085, 0], ["In", "2b", 0, 0.7693, 0.5], ["Te", "4c", 0.2244, 0.1469, 0.961], ["Se", "4c", 0.2337, 0.384, 0.4908]], "relaxed_in": "r²SCAN+rVV10", "starting_structure": "a calculated one from the Materials Project", "slab": {"atoms": 32, "thickness_A": 21.9, "surface_cell": {"a": 6.12, "b": 7.46, "gamma": 113.8}}}, "values": {"mean_surface_energy_J_per_m2": 0.45, "ionisation_energy_eV": [5.04, 5.24], "electron_affinity_eV": [4.81, 5.02], "ionisation_energy_hse06_eV": [5.39, 5.59], "electron_affinity_hse06_eV": [4.61, 4.81], "mean_tensile_surface_stress_averaged_over_directions_N_per_m": 0.2, "outer_atoms_move_out_from_slab_middle_A": [{"Ag": -0.95}, {"Se": -0.29}]}, "ground_state": {"method": "r²SCAN+rVV10", "program": "dft", "energy_above_hull_meV_per_atom": 26, "magnetic_order": "none"}, "notes_on_the_results": {"notes": ["Relaxing moves Ag atoms by up to 1.2 Å, so the values are of a face that has rearranged, and may no longer end as it was cut.", "The values leave out spin–orbit coupling, which takes the crystal's gap from 0.23 to 0.11 eV, and can move both band edges. If it inverts the bands, the real face may have states that cross the gap.", "Another cut of this face, which the learned potential puts about as low or lower, wasn't calculated to the end or failed a check."]}, "run_times": {"this_property": ["The learned potential PET-OMat, first guess at the structure, which DFT may not use (8 atoms): 6 s on 4 vCPUs (Intel Xeon).", "The learned potential PET-OMat, screening and relaxations of candidate slabs, 3 runs (at most 128 atoms): from 57 s (1 face) to 4.2 min (14 faces) on 16 vCPUs, summing to 6.1 min.", "r²SCAN+rVV10 single point, 12 runs (cell with vacuum): from 18 s (24 atoms, 9 k-points) to 91 s (40 atoms, 16 k-points) on 16 vCPUs (AMD EPYC), summing to 9.1 min.", "r²SCAN+rVV10 single point, 9 runs: from 39 s (8 atoms, 140 k-points) to 3.5 min (32 atoms, 20 k-points, cell with vacuum) on 4 vCPUs, summing to 15 min.", "r²SCAN+rVV10 relaxation in a fixed cell, 9 runs (cell with vacuum): from 37 s (24 atoms, 12 k-points, 5 steps) to 83 s (40 atoms, 9 k-points, 7 steps) on 16 vCPUs (AMD EPYC), summing to 8.6 min.", "r²SCAN+rVV10 single point with band energies, 4 runs (bands at 20 k-points, cell with vacuum): from 75 s (32 atoms, 20 k-points) to 2.0 min (40 atoms, 16 k-points) on 16 vCPUs (AMD EPYC), summing to 5.8 min.", "r²SCAN+rVV10 single point with band energies (8 atoms, 75 k-points, bands at 1 k-point): 18 s on 4 vCPUs (Intel Xeon 6975P-C).", "HSE06 single point with band energies, 2 runs (8 atoms, 75 k-points): 31 s (bands at 2 k-points) and 47 s (bands at 5 k-points) on 16 vCPUs (AMD EPYC).", "HSE06 single point, 5 runs: from 67 s (8 atoms, 75 k-points) to 17 min (24 atoms, 9 k-points, cell with vacuum) on 16 vCPUs (AMD EPYC), summing to 59 min.", "Together these used 25 vCPU-hours.", "These runs were for 5 cuts of its faces together."]}}